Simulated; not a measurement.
{"formula": "Ag3PO4", "space_group": "C2/c", "property": "large polarons", "method": {"name": "r²SCAN, by Fröhlich's model and Feynman's solution of it, from the band masses, the Born charges and the vibrations at Γ", "program": "dft", "known_error": "In our tests on six simple semiconductors and halides, the electrons' coupling lay within 20% of the value that follows from measurements in five (listed by Devreese, arXiv:cond-mat/0004497) and was half of it in CuCl (whose measured phonon we took from memory), and holes, edges of d or f bands and compounds of Pb, Bi or Po weren't tested."}, "notes": ["Masses are in electron masses, at the polar phonons' energy from each band edge, and α is the Fröhlich coupling. The model leaves out short-range forces, which can trap a carrier whatever its α.", "Here k is in the reciprocal vectors of the cell that is given.", "The remaining notes are on the crystal's structure and ground state.", "r²SCAN puts Cu's and Ag's filled d levels too high, so such a compound's gap is typically 0.8 to 1.5 eV too narrow, and can close."], "caution": "Some of these results are doubtful; see the notes after them.", "values": {"electron_frohlich_coupling": 2.23, "electron_polaron_binding_meV": 72, "electron_polaron_mass_m_e": 0.91, "hole_frohlich_coupling": 3.64, "hole_polaron_binding_meV": 121, "hole_polaron_mass_m_e": 3.7, "mean_longitudinal_polar_phonon_meV": 32}, "structure": {"cell": {"a": 9.996, "b": 4.942, "c": 9.988, "beta": 116.16}, "sites": [["Ag", "4a", 0, 0, 0], ["Ag", "8f", 0.2369, 0.447, 0.0955], ["P", "4e", 0, 0.5084, 0.25], ["O", "8f", 0.084, 0.3278, 0.389], ["O", "8f", 0.1124, 0.312, 0.7224]], "relaxed_in": "r²SCAN", "starting_structure": "a guess, made by putting other elements into another crystal's structure, and relaxing or resizing it with learned potentials"}, "ground_state": {"method": "r²SCAN", "program": "dft", "energy_above_hull_meV_per_atom": 0, "magnetic_order": "none"}, "notes_on_the_results": {"notes": ["ε∞ is 4.32 and ε₀ is 9.35, and 1/ε∞ − 1/ε₀, as a mean over directions, is 0.124. The longitudinal polar modes that screen most lie between 7 and 125 meV. One mean stands for them only roughly.", "Electrons, at Γ: the conductivity mass is 0.58, and α uses ⟨√m⟩² = 0.60. Summed over the polar modes, α is 2.23, and with a mean phonon of 31 meV the length √(ħ/2mω) is 14.2 Å. The polaron is bound by 72.1 meV, and its mass is 0.91.", "Holes, at a point near k = (0, 0.58, 0): the conductivity mass is 1.6, and α uses ⟨√m⟩² = 1.6. Summed over the polar modes, α is 3.64, and with a mean phonon of 32 meV the length √(ħ/2mω) is 8.7 Å. The polaron is bound by 121 meV, and its mass is 3.7.", "With so narrow a calculated gap, ε∞ and a light band's mass can be far off, and the polarons' values with them."]}, "run_times": {"this_property": ["r²SCAN DFPT Γ-point phonons, permittivity and Born charges with their ground state (16 atoms, 120 k-points, further k-points of its own for the field's response): 2.4 min on 16 vCPUs (AMD EPYC).", "r²SCAN single point with band energies, 2 runs (16 atoms, 120 k-points): 15 s (bands at 105 k-points) and 18 s (bands at 197 k-points) on 16 vCPUs (AMD EPYC).", "r²SCAN single point with band energies (16 atoms, 120 k-points, bands at 1 k-point): 19 s on 4 vCPUs (AMD EPYC).", "Together these used 48 vCPU-minutes."]}}